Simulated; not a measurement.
{"formula": "Sr4(CN2)N2", "space_group": "Pnma", "property": "Bader charges", "method": {"name": "r²SCAN, with Bader's analysis of the density", "program": "our DFT code", "known_error": "In our tests on over 100 crystals, our DFT code's and VASP's mean charges of an element differed by 0.01 e in the median, and by about 0.3 e at most, in perchlorates, where our DFT code's match a calculation with all the electrons."}, "notes": ["Sites are numbered by element in the order of the structure's list, and are given only where an element's atoms differ by 0.05 e or more.", "A Bader charge is not an oxidation state: in a salt it's usually smaller, and in an alloy it also counts how the atoms share the space.", "Our own script averages the atoms' charges, and gives any maximum of the density on a bond between two like atoms of a non-metal or metalloid to those atoms.", "The remaining notes are on the crystal's structure and ground state.", "The gap in r²SCAN is typically 20 to 30% too narrow, by our tests."], "values": {"mean_charges_e": {"Sr": 1.42, "C": 1.56, "N": -1.81}, "charges_of_unlike_sites_e": {"Sr1": 1.38, "Sr2": 1.4, "Sr3": 1.46, "Sr4": 1.46, "N1": -1.99, "N2": -1.99, "N3": -1.63, "N4": -1.64}, "mean_basin_volumes_Å3": {"Sr": 19.4, "C": 7.1, "N": 21.0}}, "structure": {"cell": {"a": 12.27, "b": 3.815, "c": 14.417}, "sites": [["Sr", "4c", 0.0946, 0.25, 0.185], ["Sr", "4c", 0.1591, 0.25, 0.7607], ["Sr", "4c", 0.3752, 0.25, 0.4674], ["Sr", "4c", 0.3866, 0.25, 0.9028], ["C", "4c", 0.3515, 0.25, 0.097], ["N", "4c", 0.013, 0.25, 0.8795], ["N", "4c", 0.2204, 0.25, 0.3302], ["N", "4c", 0.2598, 0.25, 0.0622], ["N", "4c", 0.4448, 0.25, 0.1298]], "relaxed_in": "r²SCAN", "starting_structure": "a measured one from the Crystallography Open Database"}, "ground_state": {"method": "r²SCAN", "program": "our DFT code", "energy_above_hull_meV_per_atom": 0, "magnetic_order": "none"}, "run_times": {"this_property": ["Our DFT code, r²SCAN single point with Bader charges (36 atoms, 56 k-points): 26 s on 16 vCPUs (Intel Xeon)."]}}